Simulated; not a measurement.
{"formula": "SrHg2Br6", "space_group": "C2/m", "property": "relaxed structure and formation energy", "method": {"name": "r²SCAN+rVV10", "program": "dft", "known_error": "On layered crystals in our tests, it missed measured formation enthalpies by 0.08 eV per atom and volumes by 1.9% on average. Its competing phases and elements may have used any of our builds. Put on one zero, their energies agreed within 0.13 meV per atom in nine of ten, but about one magnetic run in fifty ended in another state."}, "notes": ["The values with spin–orbit coupling rest on a further run, with no atom moved. All the others leave it out.", "The hull is built from a list of measured and predicted phases of these elements, in the same method. Most of those were relaxed by a learned potential and then loosely by DFT, which in a few left the potential's cell as it was.", "A label such as Br1 counts that element's sites, in the structure's order.", "Our list of phases has no other structure of this formula, so none was compared.", "The gap of a halide in r²SCAN+rVV10 is typically 25 to 35% too narrow, by our tests."], "caution": "Some of these results are doubtful; see the notes after them.", "values": {"formation_energy_eV_per_atom": -1.107, "energy_above_hull_meV_per_atom": 62, "cohesive_energy_eV_per_atom": 2.48, "band_gap_eV": 1.7, "gap_is_direct": false, "least_direct_gap_eV": 1.84, "density_g_per_cm3": 5.5, "volume_Å3_per_atom": 32.46, "magnetic_order": "none", "formation_energy_with_spin_orbit_eV_per_atom": -1.104, "band_gap_with_spin_orbit_eV": 1.68, "least_direct_gap_with_spin_orbit_eV": 1.79, "dimensions_of_bonding": 2, "is_polar": false, "nearest_neighbours_Å": {"Hg–Br": 2.55, "Sr–Br": 3.06}, "neighbours": {"Sr": "6 Br (4 at 3.06 and 2 at 3.08 Å) [SrBr₆ octahedron, angles 78 to 102°; 2 more Br at 4.04 Å]", "Hg": "4 Br (1 at 2.55, 2 at 2.68 and 1 at 2.80 Å) [HgBr₄, with angles of 90, 114, 116 and 128°]", "Br1": "1 Hg at 2.55 Å and 1 Sr at 3.08 Å", "Br2": "2 Hg at 2.68 Å (114° apart)", "Br3": "1 Hg at 2.80 Å and 2 Sr at 3.06 Å"}, "lowest_mixture_of_other_formulas": [{"formula": "HgBr2", "space_group": "Cmc2_1", "share_of_atoms": 0.667, "formation_energy_eV_per_atom": -0.542, "structure_is_from": "the Materials Project"}, {"formula": "SrBr2", "space_group": "P4/n", "share_of_atoms": 0.333, "formation_energy_eV_per_atom": -2.424, "structure_is_from": "the Materials Project"}], "energy_above_that_mixture_meV_per_atom": 62}, "structure": {"cell": {"a": 14.525, "b": 4.486, "c": 10.029, "beta": 116.62}, "sites": [["Sr", "2a", 0, 0, 0], ["Hg", "4i", 0.1673, 0, 0.7143], ["Br", "4i", 0.0168, 0, 0.3173], ["Br", "4i", 0.2729, 0, 0.3712], ["Br", "4i", 0.3507, 0, 0.9805]], "relaxed_in": "r²SCAN+rVV10", "before_relaxation": {"source": "a calculated one from the Alexandria database", "space_group": "C2/m", "cell": {"a": 14.407, "b": 4.443, "c": 11.883, "beta": 114.32}, "sites": [["Sr", "2a", 0, 0, 0], ["Hg", "4i", 0.1631, 0, 0.7174], ["Br", "4i", 0.0104, 0, 0.2642], ["Br", "4i", 0.3034, 0, 0.3895], ["Br", "4i", 0.3398, 0, 0.9406]]}}, "notes_on_the_results": {"notes": ["DFT reaches this structure both by itself and after a learned potential has taken the relaxation's first steps. No distortion of lower symmetry was looked for, except any that an order of spins or orbitals brings, so the crystal may be unstable against one.", "The crystal's relaxation moved far from the starting structure.", "Through its 6 Br, Sr shares edges with 2 Sr, and corners with 6 Hg. Through its 4 Br, Hg shares corners with 3 Sr and 2 Hg (Hg–Br–Hg 114°).", "The strongest bonds, judged by their lengths, form layers, and the shortest contact between those is Hg–Br at 3.58 Å.", "The formation energy is relative to fcc Sr (ferromagnetic in r²SCAN+rVV10, unlike the real metal; the moments lower that metal by about 8 meV per Sr atom), solid Hg and solid Br₂.", "No moments survive from a start with parallel spins.", "The band gap is indirect, from the zone-boundary point k = (0, 0, 0.5) to Γ. The least direct gap lies at Γ. Here k is in the reciprocal axes of the conventional cell."]}, "run_times": {"relaxation_and_ground_state": ["The learned potential PET-MAD, first guess at the structure, which DFT may not use (9 atoms): 10 s on 4 vCPUs (AMD EPYC).", "r²SCAN+rVV10 single point, 3 runs (9 atoms): from 8 s (24 k-points) to 13 s (30 k-points, spin-polarised) on 4 vCPUs (Intel Xeon), summing to 33 s.", "r²SCAN+rVV10 relaxation, 3 runs (9 atoms): from 13 s (24 k-points, 5 steps) to 27 s (30 k-points, 10 steps) on 4 vCPUs (Intel Xeon), summing to 59 s.", "r²SCAN+rVV10 relaxation (9 atoms, 144 k-points, 2 steps): 21 s on 16 vCPUs (Intel Xeon).", "r²SCAN+rVV10 single point with band energies (9 atoms, 36 k-points, bands at 90 k-points): 16 s on 16 vCPUs (Intel Xeon).", "r²SCAN+rVV10 single point with band energies (9 atoms, 36 k-points, bands at 21 k-points): 13 s on 4 vCPUs (Intel Xeon).", "r²SCAN+rVV10+SOC single point with band energies (9 atoms, 24 k-points, bands at 11 k-points): 4 s on 16 vCPUs (AMD EPYC).", "Together these used 19 vCPU-minutes."]}}